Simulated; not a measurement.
{"subject": "Diffusion of one B adatom on Pd(111)", "series": ["Adatoms on Pd(111), in which the adatom changes", "B adatoms on metals' close-packed faces, in which the substrate's metal changes"], "substrate": "The cell has Pd₆₄ and one adatom, in 10.96 × 10.96 Å at 60°, and is 22.1 Å high. It was cut from the fcc crystal (a = 3.875 Å in PBEsol), with close-packed rows along x, and its lowest 32 atoms are held. The clean slab was relaxed in each semilocal method, also from one random shake, which found nothing lower by over 0.02 eV. No other reconstruction was tried, whatever the real face does.", "method": {"PBEsol": "Plane-wave PAW in the DFT code, with a cutoff of 420 eV (the middle of a smooth one), 3 × 3 k-points centred on Γ, Gaussian smearing of 0.15 eV extrapolated to zero, and a dipole correction. Sites and saddles were run without spin, unless a test of each found a lower magnetic state. Each site and saddle is converged to 0.03 eV/Å on DFT's own forces, and each saddle's DFT curvature along its path is negative or nearly zero, unless a doubt says otherwise. Forces had an SCF tolerance of 1e-6 eV an atom, which is looser than the default. Each energy had the default, and the program's search for lower electronic states. In a magnetic slab that search keeps the order of the slab's moments.", "r²SCAN+rVV10": "Converged in the same way at its own lattice constant (+0.4%), with a cutoff of 450 eV. Its points began at PBEsol's, and it had no search of its own for other sites or paths.", "RPBE": "Converged in the same way at its own lattice constant (+2.7%), with a cutoff of 420 eV. Its points began at PBEsol's, and it had no search of its own for other sites or paths.", "search": "The learned potential PET-MAD-S v1.6.0 and then PET-OMAD-S v1.0.0, corrected to this case's 8 PBEsol points, proposed the structures. From 6 unlike places it found 2 sites and traced 2 paths between sites. Exchange with the surface's atoms isn't covered. Every energy here is DFT's, but which sites a saddle joins, and the stability of each point in other directions, rest on that corrected potential.", "left_out": "The energies have no zero-point or thermal part, and no spin–orbit coupling. The cell is neutral, and the surface has no defects but those named."}, "known_errors": ["Against 87 measured barriers on flat faces, mostly of metals, r²SCAN+rVV10's median error is 26% (0.08 eV), more often too high than too low, which misses our mark of 20%. Between cases that share an adatom or a substrate and differ by over 0.1 eV, it has the right order in 169 of 186 pairs, with a mean error of 47% of the mean difference. The measurements have errors too, and those of different laboratories sometimes differ severalfold. On the 67 that all three have, the median errors are 25% in r²SCAN+rVV10, 26% in PBEsol and 19% in RPBE.", "Against 26 measured adsorption energies of metal atoms, nearly all on metals, r²SCAN+rVV10's median error is 26% (0.53 eV; always guessing the measured median gives 15%), and it binds too strongly in 21. That misses our mark of 10%.", "A harder search from other starts, begun on another potential, was made for 24 random cases of this sort. It changed none of 31 barriers by over 0.03 eV, and 2 more had a value in only one of the searches. Rearranged structures are only met by chance, and it met one over 0.1 eV below the usual search's lowest in 1 of those cases. In one its lowest site was 1.6 eV (20%) higher.", "In 15 random cases on flat metals, two more layers with a finer k-mesh and more vacuum changed barriers by a mean of 0.01 eV (2% of their mean size) and at most 0.03 eV, and adsorption energies by a mean of 0.04 eV (1% or less of their mean size) and at most 0.14 eV. In 1 case the larger cell gave no barrier. In one more the two cells' lowest sites were unlike structures, 2.8 eV apart.", "In 11 random cases on flat metals, a wider cell changed barriers by a mean of 0.01 eV (3% of their mean size) and at most 0.07 eV, and adsorption energies by a mean of 0.04 eV (1% of their mean size) and at most 0.11 eV. In one more the two cells' lowest sites were unlike structures, 1.1 eV apart."], "meanings": "An adsorption energy is from the clean slab and the free atom, and is negative where the atom binds. A barrier for hopping is the highest saddle on the lowest route that was found from the adatom's lowest site to a copy of it, less that site's energy. A structure counts as rearranged, and not as a site, if an atom of the slab has left its place, or if the adatom lies over 2 Å below where it would touch the slab from above (by covalent radii).", "doubts": ["Some of these results are doubtful; see the notes after them."], "energies_eV": {"barrier for hopping, in the easiest direction": {"PBEsol": 0.393, "r²SCAN+rVV10": 0.394, "RPBE": 0.312}, "adsorption energy": {"PBEsol": -6.991, "r²SCAN+rVV10": -6.598, "RPBE": -6.09}}, "agreement_between_methods": ["The barrier for hopping spans 0.082 eV among these 3 methods, or 22% of their mean size.", "The adsorption energy spans 0.901 eV among these 3 methods, or 14% of their mean size.", "They agree on the sign of each energy that more than one of them gives."], "rates_per_second": {"about": "At 25, 100, 250 and 400 °C, for crossing one copy of that saddle from the site that its barrier counts from, by transition-state theory with no tunnelling or recrossing. Every method takes PBEsol's prefactors, which treat the adatom alone, on a held slab, as a quantum harmonic oscillator. The prefactors haven't been checked against measurements, and an error of 0.1 eV in a barrier changes a rate 49-fold at 25 °C and 5.6-fold at 400 °C.", "hopping, in the easiest direction": {"prefactor": "1.3e13, 1.3e13, 1.2e13, 1.2e13 (from vibrations of 14.9, 15.8 and 15.9 THz at the site, and 13.5 and 22.7 THz across the saddle)", "PBEsol": "2.9e6, 6.2e7, 2.0e9, 1.4e10", "r²SCAN+rVV10": "2.8e6, 6.0e7, 2.0e9, 1.4e10", "RPBE": "6.9e7, 7.7e8, 1.2e10, 5.7e10", "fastest_over_slowest": "24, 13, 6.2, 4.1"}}, "routes_in_PBEsol": {"barrier for hopping, in the easiest direction": "Routes of this height span the whole plane. On the corrected potential one of them has 2 moves, of 1.6 and 1.6 Å, and advances by (-2.7, 0.0) Å."}, "sites_and_saddles_in_PBEsol": {"lowest site": {"place": "an hcp hollow (above an atom of the second layer)", "nearest_neighbours_A": "2 Pd at 1.92, 1 Pd at 1.93", "height_over_the_clean_slab's_outermost_atom_A": 1.0, "most_displaced_atom_of_the_slab": "Pd, by 0.12 Å", "adatom's_Bader_charge_e": 0.62, "adatom's_Hirshfeld_moment_muB": 0.0, "change_in_the_work_function_eV": 0.05, "atoms_around_the_adatom_A": "B 0.00 0.00 0.00; Pd 1.46 0.84 -0.93; Pd 0.00 -1.68 -0.94; Pd -1.46 0.84 -0.94; Pd 0.00 0.00 -3.20; Pd -2.77 -1.60 -0.99; Pd 2.77 -1.60 -0.99; Pd 0.00 3.20 -0.99"}, "saddle of the hop": {"energy_over_the_lowest_site_eV": 0.393, "place": "a bridge", "nearest_neighbours_A": "2 Pd at 1.87", "height_over_the_clean_slab's_outermost_atom_A": 0.85, "most_displaced_atom_of_the_slab": "Pd, by 0.29 Å", "adatom's_Bader_charge_e": 0.62, "adatom's_Hirshfeld_moment_muB": 0.0, "change_in_the_work_function_eV": 0.03, "adatom's_rough_share_of_the_motion_along_the_path": 0.85, "atoms_around_the_adatom_A": "B 0.00 0.00 0.00; Pd 0.79 1.46 -0.86; Pd -0.87 -1.41 -0.87; Pd 1.86 -1.07 -0.71; Pd -1.94 1.12 -0.72; Pd -0.72 0.41 -3.04; Pd 2.01 0.43 -3.08; Pd 0.63 -1.96 -3.08; Pd 3.45 1.25 -0.85; Pd 0.65 -3.61 -0.85; Pd -0.73 3.66 -0.86; Pd -3.53 -1.19 -0.86"}, "other site 1": {"energy_over_the_lowest_site_eV": 0.067, "place": "an fcc hollow (above no atom of the second layer)", "nearest_neighbours_A": "3 Pd at 1.92", "height_over_the_clean_slab's_outermost_atom_A": 0.98, "most_displaced_atom_of_the_slab": "Pd, by 0.14 Å", "adatom's_Bader_charge_e": 0.63, "adatom's_Hirshfeld_moment_muB": 0.0, "change_in_the_work_function_eV": 0.04, "atoms_around_the_adatom_A": "B 0.00 0.00 0.00; Pd -1.47 -0.85 -0.90; Pd 0.00 1.70 -0.90; Pd 1.47 -0.85 -0.90; Pd -2.77 1.60 -0.97; Pd 0.00 -3.20 -0.97; Pd 2.77 1.60 -0.97; Pd -1.37 0.79 -3.19; Pd 0.00 -1.58 -3.19; Pd 1.37 0.79 -3.19"}}, "clean_surface": {"work_function_eV": {"PBEsol": 5.4, "r²SCAN+rVV10": 5.29, "RPBE": 5.04}, "top_layer's_d_band_centre_from_the_Fermi_level_eV": {"PBEsol": {"Pd": -1.79}}, "largest_Hirshfeld_moment_of_an_atom_muB": {"PBEsol": 0.0, "r²SCAN+rVV10": 0.5, "RPBE": 0.41}}, "free_atom": {"moment_muB": {"PBEsol": 1.0, "r²SCAN+rVV10": 1.0, "RPBE": 1.0}}, "notes_on_the_results": {"doubts": ["The clean slab is magnetic in r²SCAN+rVV10 (up to 0.50 μB on an atom) and RPBE (up to 0.41 μB on an atom), but not in PBEsol. That magnetism may be an error of the functional, which its values then carry."]}, "run_times": ["r²SCAN+rVV10 relaxation of a bulk metal in the DFT code (1 atoms): 9 s on 8 vCPUs (AMD EPYC).", "r²SCAN+rVV10 relaxation of a clean slab (64 atoms): 696 s on 16 vCPUs (AMD EPYC).", "PBEsol relaxation of a bulk metal in the DFT code (1 atoms): 7 s on 8 vCPUs (AMD EPYC).", "PBEsol relaxation of a clean slab, 2 runs (64 atoms): 76 to 222 s each on 16 vCPUs (AMD EPYC).", "search for sites and paths on the learned potential PET-MAD-S v1.6.0 (65 atoms): 142 s on 8 vCPUs (AMD EPYC).", "PBEsol single points that steer the search in the DFT code (65 atoms): 14 s on one H100.", "search for sites and paths on the learned potential PET-OMAD-S v1.0.0, corrected to the DFT points so far, 2 runs (65 atoms): 59 to 90 s each on 8 vCPUs (AMD EPYC, Intel Xeon).", "PBEsol points that settle a minimum, and its search for lower states, in the DFT code, 2 runs (65 atoms): 29 to 34 s each on one H100.", "PBEsol points that settle a saddle, and its search for lower states, in the DFT code (65 atoms): 32 s on one H100.", "PBEsol single point of a clean slab, with the search for lower states, in the DFT code (64 atoms): 229 s on 16 vCPUs (AMD EPYC).", "PBEsol states of a free atom in the DFT code (1 atoms): 43 s on 8 vCPUs (AMD EPYC).", "PBEsol single points for the adatom's vibrations in the DFT code, 2 runs (65 atoms): 18 to 21 s each on one H100.", "r²SCAN+rVV10 single point of a clean slab, with the search for lower states, in the DFT code (64 atoms): 250 s on 16 vCPUs (AMD EPYC).", "r²SCAN+rVV10 states of a free atom in the DFT code (1 atoms): 117 s on 8 vCPUs (AMD EPYC).", "r²SCAN+rVV10 points that settle a minimum, and its search for lower states, in the DFT code, 2 runs (65 atoms): 26 to 40 s each on one H100.", "r²SCAN+rVV10 points that settle a saddle, and its search for lower states, in the DFT code (65 atoms): 45 s on one H100.", "RPBE relaxation of a bulk metal in the DFT code (1 atoms): 12 s on 8 vCPUs (AMD EPYC).", "RPBE relaxation of a clean slab, 2 runs (64 atoms): 30 to 203 s each on 16 vCPUs (AMD EPYC).", "RPBE single point of a clean slab, with the search for lower states, in the DFT code (64 atoms): 193 s on 16 vCPUs (AMD EPYC).", "RPBE states of a free atom in the DFT code (1 atoms): 189 s on 8 vCPUs (Intel Xeon).", "RPBE points that settle a minimum, and its search for lower states, in the DFT code, 2 runs (65 atoms): 25 to 36 s each on one H100.", "RPBE points that settle a saddle, and its search for lower states, in the DFT code (65 atoms): 73 s on one H100."]}